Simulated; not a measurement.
{"material": "amorphous Ca₅₉Zr₂₀Ti₁₆P₅", "nominal_atomic_percent": {"Ca": 59.0, "P": 5.0, "Ti": 16.0, "Zr": 20.0}, "how_its_cells_were_made": "The learned potential PET-MAD-S 1.6 cooled 6 melts of about 100 atoms (starting temperature 1900 to 2400 K) at 21 to 26 K/ps, with its pressure corrected to DFT's, to 45% of their starting temperature, and then to 300 K in a few ps. VASP, in r²SCAN at one k-point, without spin, then relaxed each glass's atoms and volume at 0 K. So fast a quench leaves more disorder than a real glass has, and the composition may really crystallise or unmix.", "caution": "Some of these results are doubtful; see the notes after them.", "cell": "Number 6 of 6. One cell's values scatter about the glass's.", "atoms_in_the_cell": {"Ca": 60, "P": 6, "Ti": 16, "Zr": 20}, "structure": {"method": "A learned potential's quench, relaxed in r²SCAN by VASP.", "cubic_cell_side_angstrom": 14.981, "positions_angstrom": {"Ca": [[0.99, 10.53, 9.41], [6.8, 4.27, 12.61], [2.02, 7.01, 11.45], [3.73, 12.47, 6.35], [8.96, 0.32, 14.77], [13.33, 7.91, 10.35], [10.16, 6.53, 6.77], [4.46, 10.69, 11.91], [3.86, 8.96, 8.54], [12.92, 0.63, 14.37], [14.4, 2.8, 6.61], [7.11, 7.74, 7.98], [8.31, 10.68, 11.6], [3.22, 4.17, 13.69], [10.54, 0.05, 3.06], [13.66, 2.19, 3.19], [7.11, 1.26, 3.84], [8.23, 3.46, 9.12], [1.03, 14.77, 8.32], [3.33, 2.62, 6.4], [1.59, 5.02, 4.21], [6.7, 4.36, 5.81], [13.9, 4.44, 12.47], [7.19, 3.72, 1.11], [6.09, 0.49, 7.56], [10.33, 3.01, 12.3], [11.65, 4.02, 0.86], [13.06, 8.98, 6.58], [12.24, 4.66, 9.03], [6.52, 11.64, 8.66], [1.42, 0.0, 4.42], [5.16, 0.75, 14.25], [9.34, 5.25, 3.42], [7.34, 14.65, 11.28], [12.74, 12.22, 8.87], [14.91, 13.07, 11.79], [1.36, 1.26, 12.32], [9.89, 10.11, 8.17], [10.76, 11.54, 4.72], [0.35, 4.48, 0.75], [12.87, 1.11, 9.95], [5.71, 7.49, 11.62], [10.85, 13.63, 12.0], [3.75, 2.74, 2.37], [10.48, 2.55, 6.06], [3.69, 13.68, 10.44], [12.85, 14.42, 5.86], [12.93, 5.73, 4.43], [9.55, 6.82, 11.1], [4.54, 2.22, 10.46], [4.44, 5.32, 8.74], [0.26, 11.71, 5.58], [1.15, 3.6, 9.64], [0.79, 6.55, 7.48], [9.67, 14.29, 8.18], [12.24, 10.39, 12.57], [3.0, 12.75, 14.31], [4.45, 13.84, 2.7], [7.46, 12.73, 5.33], [1.27, 0.56, 0.82]], "P": [[2.97, 5.33, 1.36], [3.73, 8.45, 13.52], [7.26, 7.23, 13.94], [7.86, 10.41, 0.88], [8.02, 9.67, 5.9], [5.3, 11.31, 3.92]], "Ti": [[12.43, 9.43, 0.56], [10.8, 7.41, 1.38], [9.5, 11.82, 14.57], [7.03, 7.62, 4.65], [6.06, 9.35, 14.43], [1.19, 12.26, 2.07], [12.15, 8.65, 3.35], [10.07, 10.03, 1.97], [9.6, 8.52, 4.23], [5.47, 9.69, 5.74], [1.9, 7.35, 14.83], [7.56, 10.18, 3.46], [3.2, 9.8, 0.63], [0.44, 9.45, 1.03], [5.55, 11.15, 1.48], [13.8, 7.21, 1.57]], "Zr": [[4.92, 6.79, 0.24], [9.27, 5.77, 14.46], [6.78, 12.26, 14.16], [11.85, 6.94, 13.76], [2.73, 10.63, 3.47], [5.18, 5.71, 3.06], [2.37, 8.82, 5.63], [2.45, 7.57, 2.66], [4.38, 6.95, 5.53], [5.05, 8.72, 2.92], [0.05, 8.66, 3.88], [7.72, 7.78, 1.66], [14.39, 7.73, 13.75], [1.39, 9.82, 13.23], [9.4, 8.85, 14.25], [13.81, 13.93, 2.3], [14.39, 12.01, 14.96], [7.98, 12.82, 1.87], [13.57, 11.13, 2.73], [11.59, 12.5, 0.85]]}}, "density": {"method": "The volume that VASP's r²SCAN gave after the learned potential's quench.", "known_error": "Against 31 measured amorphous metals it was 3% high on average, and its root-mean-square error in a change was 9%.", "g_per_cm3": 2.56}, "resistivity": {"method": "Calculated by the Kubo–Greenwood formula, in r²SCAN without spin, by our plane-wave PAW DFT code, at 500 eV on a shifted 3×3×3 mesh. The formula's delta function is broadened to a half-width of 0.1 eV at 1/e of its height. The conductivity is averaged over the axes. The structure is VASP's relaxed one, with no thermal motion, so the temperature enters only by the Fermi function. Spin–orbit coupling, localisation beyond the cell, and a real sample's impurities, voids and surfaces are left out.", "known_error": "It narrowly missed our bar on 93 measured amorphous metals with under 40% of Mn, Fe and Co. It was about 10% low on average, and the root-mean-square error of the logarithm was 26% (32% among films), against 53% for one constant. By a split made afterwards, the 71 that are based on transition metals give 21% against 28%, with 83% of clearly different pairs in the right order, where our bar is 85%. All ten that measure over 300 µΩ cm came out at 0.4 to 0.7 of that. Only one of the 93 held nitrogen, and none was a boride or phosphide of an early transition metal.", "at_300_k_microohm_cm": 155.0, "at_other_broadenings_microohm_cm": {"0.05 eV": 160.0, "0.2 eV": 155.0, "0.4 eV": 178.0}, "notes_on_the_results": {"cautions": ["Among the checked alloys that were calculated at 100 to 200 µΩ cm, one constant did as well as this method (22%), so a small difference from another such alloy may not be real."]}}, "density_of_states": {"method": "Our sums over the same levels, in r²SCAN without spin, by our plane-wave PAW DFT code, each broadened by exp(−x²/s²) with s = 0.15 eV, and counting both spins.", "known_error": "It wasn't checked against measurements. A measured Sommerfeld coefficient is larger than the bare one, by the electrons' coupling to vibrations and spins.", "at_the_fermi_level_per_ev_and_atom": 1.1}, "notes_on_the_results": {"caution": ["Some or all of this alloy's cells have partly unmixed, into domains about as wide as a cell. So the values can depend on the cell's size, and needn't be a uniform glass's."]}, "run_times": ["r²SCAN ground state and Kubo–Greenwood sums in our DFT code (102 atoms): 631 s on 16 vCPUs (AMD EPYC)."]}